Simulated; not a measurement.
{"formula": "Cu2CdSnTe3S", "space_group": "Cm", "property": "Raman spectrum", "method": {"name": "harmonic modes at Γ, from force constants by displacements in r²SCAN+rVV10, and Born charges and Raman tensors by perturbation theory in r²SCAN, with Placzek's formula for a powder's areas at 532 nm and 300 K, off resonance", "program": "The DFT code, with our own scripts for the modes, their symmetries and their areas", "known_error": "In our tests on 40 insulators, half of 110 measured Raman lines were met within 1.4%, and nine in ten within 7%."}, "notes": ["Strongest means of largest area. Widths aren't calculated, and a narrow line may stand taller.", "Only a few kinds of bond are examined in naming a mode's motion, so it may also stretch others.", "Copper's filled 3d levels lie too high in r²SCAN, which often makes the gap far too narrow, so the electrons' response may be several times too large.", "Stability away from Γ wasn't calculated.", "The values leave out spin–orbit coupling.", "The remaining notes are on the crystal's structure and ground state.", "The ground state's two gaps alone don't show whether spin–orbit coupling has inverted the bands.", "r²SCAN+rVV10 puts Cu's and Ag's filled d levels too high, so such a compound's gap is typically 0.6 to 1.1 eV too narrow, and can close."], "caution": "Some of these results are doubtful; see the notes after them.", "structure": {"cell": {"a": 8.544, "b": 8.569, "c": 7.3, "beta": 125.2}, "sites": [["Cu", "4b", 0, 0.2241, 0], ["Cd", "2a", 0.4687, 0, 0.4588], ["Sn", "2a", 0.0053, 0, 0.4693], ["Te", "2a", 0.6062, 0, 0.1873], ["Te", "4b", 0.1336, 0.25, 0.763], ["S", "2a", 0.101, 0, 0.2046]], "relaxed_in": "r²SCAN+rVV10", "starting_structure": "a calculated one from the Open Quantum Materials Database"}, "values": {"lines_allowed_by_symmetry": 21, "strongest_line_cm-1": null, "strongest_line_percent_of_area": null, "strongest_line_efficiency_1e-9_per_cm_per_sr": null, "total_efficiency_1e-9_per_cm_per_sr": null, "lines": [{"frequency_cm-1": 45, "symmetry": "A′", "area_percent_of_strongest": null, "kinetic_energy_and_motion": "Te 40%, Cd 28%, Cu 21%"}, {"frequency_cm-1": 46, "symmetry": "A″", "area_percent_of_strongest": null, "kinetic_energy_and_motion": "Te 38%, Cu 31%, Cd 25%"}, {"frequency_cm-1": 63, "symmetry": "A′", "area_percent_of_strongest": null, "kinetic_energy_and_motion": "Cd 43%, Te 30%, Sn 24%"}, {"frequency_cm-1": 64, "symmetry": "A″", "area_percent_of_strongest": null, "kinetic_energy_and_motion": "Cu 56%, Te 32%"}, {"frequency_cm-1": 68, "symmetry": "A″", "area_percent_of_strongest": null, "kinetic_energy_and_motion": "Te 43%, Cu 28%, Sn 20%"}, {"frequency_cm-1": 74, "symmetry": "A′", "area_percent_of_strongest": null, "kinetic_energy_and_motion": "Sn 31%, Te 28%, Cu 20%"}, {"frequency_cm-1": 121, "symmetry": "A′", "area_percent_of_strongest": null, "kinetic_energy_and_motion": "Cu 83%"}, {"frequency_cm-1": 130, "symmetry": "A″", "area_percent_of_strongest": null, "kinetic_energy_and_motion": "Cu 42%, Cd 39%, Te 18%"}, {"frequency_cm-1": 135, "symmetry": "A′", "area_percent_of_strongest": null, "kinetic_energy_and_motion": "Te 64%, Cd 28%"}, {"frequency_cm-1": 141, "symmetry": "A″", "area_percent_of_strongest": null, "kinetic_energy_and_motion": "Te 58%, Cu 38%"}, {"frequency_cm-1": 150, "symmetry": "A′", "area_percent_of_strongest": null, "kinetic_energy_and_motion": "Te 58%, Cu 39%"}, {"frequency_cm-1": 150, "symmetry": "A″", "area_percent_of_strongest": null, "kinetic_energy_and_motion": "Te 71%, Cu 26%"}, {"frequency_cm-1": 150, "symmetry": "A′", "area_percent_of_strongest": null, "kinetic_energy_and_motion": "Te 49%, Cu 20%"}, {"frequency_cm-1": 156, "symmetry": "A″", "area_percent_of_strongest": null, "kinetic_energy_and_motion": "Cu 45%, Te 43%"}, {"frequency_cm-1": 160, "symmetry": "A′", "area_percent_of_strongest": null, "kinetic_energy_and_motion": "Te 42%, Cd 29%, Sn 17%"}, {"frequency_cm-1": 166, "symmetry": "A′", "area_percent_of_strongest": null, "kinetic_energy_and_motion": "Cu 60%, Te 39%"}, {"frequency_cm-1": 184, "symmetry": "A″", "area_percent_of_strongest": null, "kinetic_energy_and_motion": "Sn 52%, Te 47%"}, {"frequency_cm-1": 189, "symmetry": "A′", "area_percent_of_strongest": null, "kinetic_energy_and_motion": "Sn 57%, Te 41%"}, {"frequency_cm-1": 264, "symmetry": "A′", "area_percent_of_strongest": null, "kinetic_energy_and_motion": "S 88%"}, {"frequency_cm-1": 272, "symmetry": "A″", "area_percent_of_strongest": null, "kinetic_energy_and_motion": "S 83%, Cu 16%; stretches Cu–S"}, {"frequency_cm-1": 295, "symmetry": "A′", "area_percent_of_strongest": null, "kinetic_energy_and_motion": "S 84%"}], "optical_modes_by_where_symmetry_allows_them": {"Raman and infrared": "12A′ + 9A″"}, "mean_electronic_permittivity": null}, "ground_state": {"method": "r²SCAN+rVV10", "program": "dft", "energy_above_hull_meV_per_atom": 32, "magnetic_order": "none"}, "notes_on_the_results": {"notes": ["In r²SCAN+rVV10 the crystal has almost no gap, so any laser would be in resonance.", "In r²SCAN+rVV10 the least direct gap is only 0.21 eV, under our limit of 0.3 eV, below which the response to a field may not be converged.", "In r²SCAN+rVV10 the least direct gap is only 0.21 eV, under our limit of 0.7 eV, below which a response of third order depends strongly on the gap, and may not be converged. So the lines' areas, the permittivity and any longitudinal frequency are unsettled, and nothing that rests on them counts as a value.", "Its lines under 50 cm⁻¹ aren't counted among the strongest, in the shares or in the efficiencies. They lie close to the laser's own line, and their areas go nearly as the inverse square of an unsure frequency. As calculated, and in percent of the strongest line above 50 cm⁻¹, those areas are 29 at 45 and 24 at 46 cm⁻¹.", "By the unsettled areas, the line of largest area above 50 cm⁻¹, at 150 cm⁻¹ and of symmetry A′, has an efficiency of 82142 × 10⁻⁹ per cm and steradian, and 19% of the area of all the transverse lines above 50 cm⁻¹. Together, they have 431460 × 10⁻⁹ per cm and steradian.", "The line at 295 cm⁻¹ is 72% as strong as the strongest, so the calculation's error could make them change places.", "A spectrum might not resolve the strongest and the lines at 150.3 and 150.4 cm⁻¹. As one line, they would have an efficiency of 128873 × 10⁻⁹ per cm and steradian, but only vibrations that symmetry makes equal count as one line here.", "In the vibration at 150 cm⁻¹, with the largest move of an atom taken as 0.1 Å, the first-order changes of length include +0.08 Å for Cu–S (2.28 Å long), +0.02 Å for Sn–S (2.49 Å long), +0.03 Å for Cd–S (2.57 Å long), −0.08 to −0.07 Å for Cu–Te (2.57 to 2.62 Å long), +0.06 to +0.07 Å for Sn–Te (2.77 to 2.79 Å long) and +0.01 to +0.04 Å for Cd–Te (2.81 to 2.83 Å long).", "For the three strongest lines above 50 cm⁻¹ by the unsettled areas, the sites with at least 15% of the kinetic energy are: Cu (39%), Te2 (37%) and Te1 (21%) in the A′ line at 150 cm⁻¹; S (84%) in the A′ line at 295 cm⁻¹; Cd (29%), Te2 (25%), Te1 (18%) and Sn (17%) in the A′ line at 160 cm⁻¹. An element's sites are numbered in the structure's order.", "With a least direct gap of only 0.21 eV in r²SCAN+rVV10, the Raman strengths are rough, and in our test a gap of 1.2 eV gave ZnO the wrong strongest line. They grow fast as a gap narrows, so any error in the gap shows in them, and a laser of 2.33 eV that is near the real gap, or above it, gives other strengths, by resonance.", "Polar modes are given at their transverse frequencies, with only the Raman area that is scattered within about 15 cm⁻¹ of those. Their longitudinal and oblique waves scatter at other frequencies, up to 304 cm⁻¹, and are left out of the lines, the total and the shares."]}, "run_times": {"this_property": ["r²SCAN+rVV10 finite-difference Γ-point phonons with their ground state (8 atoms, 180 k-points): 3.9 min on 16 vCPUs (AMD EPYC).", "r²SCAN+rVV10 finite-difference Γ-point phonons with their ground state (8 atoms, 800 k-points): 10 min on 16 vCPUs (AMD EPYC).", "r²SCAN DFPT permittivity and Born charges with their ground state (8 atoms, 180 k-points, 1,210-point k-mesh for the density and further k-points of its own for the field's response): 5.3 min on 16 vCPUs (AMD EPYC).", "r²SCAN DFPT Raman tensors and χ⁽²⁾ with their ground state (8 atoms, 4×4×4 k-mesh, 648-point k-mesh for the density and further k-points of its own for the field's response): 50 min on 16 vCPUs (AMD EPYC).", "Together these used 19 vCPU-hours."]}}